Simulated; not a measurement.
{"formula": "Ba3CaAu2", "space_group": "C2/m", "property": "electric field gradients and quadrupole couplings", "method": {"name": "r²SCAN", "program": "dft", "known_error": "In our tests on 74 crystals, 83 quadrupole couplings of various elements lay typically 10% from the measured ones, and within 25% four times in five, though small ones can be far off."}, "notes": ["The gradients are for atoms at rest. Vzz is the tensor's principal value of largest size. A coupling is the size of eQVzz/h, for the isotope's tabulated quadrupole moment Q (Stone, IAEA, INDC(NDS)-0833, 2021). A site's number counts its element's sites in the structure's order. The gradients are calculated with harder PAW data than usual, which can change the gradients at elements other than Au by about a tenth.", "Spin–orbit coupling is left out, which can move the gradients at and beside Au. In our tests it moved some heavy elements' by next to nothing, and Bi's in Bi₂Se₃ by over half."], "caution": "Some of these results are doubtful; see the notes after them.", "values": {"sites": {"Ba1": {"Vzz_1e21_V_per_m2": -2.17, "asymmetry": 0.69, "isotope": "137Ba", "quadrupole_coupling_size_MHz": 12.4, "highest_NQR_line_MHz": 6.65}, "Ba2": {"Vzz_1e21_V_per_m2": 4.1, "asymmetry": 0.34, "isotope": "137Ba", "quadrupole_coupling_size_MHz": 23.4, "highest_NQR_line_MHz": 11.9}, "Ba3": {"Vzz_1e21_V_per_m2": 2.13, "asymmetry": 0.95, "isotope": "137Ba", "quadrupole_coupling_size_MHz": 12.1, "highest_NQR_line_MHz": 6.91}, "Ca": {"Vzz_1e21_V_per_m2": -0.52, "asymmetry": 0.48, "isotope": "43Ca", "quadrupole_coupling_size_MHz": 0.516, "highest_NQR_line_MHz": 0.108}}}, "structure": {"cell": {"a": 18.724, "b": 4.879, "c": 12.623, "beta": 116.83}, "sites": [["Ba", "4i", 0.0504, 0, 0.2345], ["Ba", "4i", 0.2171, 0, 0.6108], ["Ba", "4i", 0.3396, 0, 0.9918], ["Ca", "4i", 0.4283, 0, 0.3466], ["Au", "4i", 0.1402, 0, 0.8121], ["Au", "4i", 0.3891, 0, 0.563]], "relaxed_in": "r²SCAN", "starting_structure": "a calculated one from the Alexandria database"}, "ground_state": {"method": "r²SCAN", "program": "dft", "energy_above_hull_meV_per_atom": 23, "magnetic_order": "none"}, "notes_on_the_results": {"notes": ["At Au1, a coarser mesh of k-points changes the gradient by 6%.", "By Löwdin's projections, Au1's d orbitals hold 9.70 electrons, and dxy + dx²−y² − (dxz + dyz)/2 − dz² is 0.00, with z along the axis of Vzz; Au2's d orbitals hold 9.69 electrons, and dxy + dx²−y² − (dxz + dyz)/2 − dz² is −0.01, with z along the axis of Vzz. These counts move charge from anions to cations, so they compare only between sites with like neighbours, and to about 0.03 electron. A positive imbalance makes Vzz more positive, but uneven p orbitals, which aren't counted, often outweigh it.", "At Ba1, Ba2, Ba3 and Ca, a coarser mesh of k-points may change the gradient by up to a quarter, or by 0.04 × 10²¹ V/m² where it is small.", "Where the asymmetry is near 1, Vzz's sign and axis say little.", "The remaining notes are on the crystal's structure and ground state.", "No moments are counted, by the atomic spheres and the net moment, but the run that gives the ground state's energy is spin-polarised, which the real crystal may not be. Its spin density's absolute value adds up to 0.10 μB per atom. Other results here may be for a state without spin."]}, "run_times": {"this_property": ["r²SCAN single point with electric field gradients, 2 runs (12 atoms, 800 eV cutoff): 59 s (200 k-points) and 95 s (400 k-points) on 16 vCPUs (AMD EPYC).", "r²SCAN single point (12 atoms, 200 k-points, spin-polarised): 3.6 min on 16 vCPUs (AMD EPYC).", "Together these used 99 vCPU-minutes."]}}